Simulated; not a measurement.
{"formula": "IrAu5Zn6", "space_group": "C2/m", "property": "electric field gradients and quadrupole couplings", "method": {"name": "r²SCAN", "program": "dft", "known_error": "These runs use's own PAW data, which differ from the ground state's."}, "notes": ["The gradients are for atoms at rest. Vzz is the tensor's principal value of largest size. A coupling is the size of eQVzz/h, for the isotope's tabulated quadrupole moment Q (Stone, IAEA, INDC(NDS)-0833, 2021). A site's number counts its element's sites in the structure's order.", "Spin–orbit coupling is left out, which can move the gradients at and beside Ir and Au. In our tests it moved some heavy elements' by next to nothing, and Bi's in Bi₂Se₃ by over half."], "caution": "Some of these results are doubtful; see the notes after them.", "structure": {"cell": {"a": 14.219, "b": 5.749, "c": 4.642, "beta": 104.79}, "sites": [["Ir", "2a", 0, 0, 0], ["Au", "2b", 0, 0.5, 0], ["Au", "4i", 0.1732, 0, 0.7294], ["Au", "4i", 0.3334, 0, 0.2979], ["Zn", "4h", 0, 0.2338, 0.5], ["Zn", "8j", 0.1603, 0.2425, 0.2128]], "relaxed_in": "r²SCAN", "starting_structure": "a calculated one from the Alexandria database"}, "values": {"sites": {"Ir": {"Vzz_1e21_V_per_m2": 4.85, "asymmetry": 0.42, "isotope": "191Ir", "quadrupole_coupling_size_MHz": 95.6, "highest_NQR_line_MHz": 49.2}, "Au1": {"Vzz_1e21_V_per_m2": -24.3, "asymmetry": 0.29, "Vzz_axis": "along b (towards a neighbouring Ir)", "isotope": "197Au", "quadrupole_coupling_size_MHz": 321, "highest_NQR_line_MHz": 163}, "Au2": {"Vzz_1e21_V_per_m2": 8.53, "asymmetry": 0.03, "Vzz_axis": "at 50° to its shortest bond (to Zn)", "isotope": "197Au", "quadrupole_coupling_size_MHz": 113, "highest_NQR_line_MHz": 56.4}, "Au3": {"Vzz_1e21_V_per_m2": -9.09, "asymmetry": 0.29, "Vzz_axis": "along b (towards a neighbouring Au)", "isotope": "197Au", "quadrupole_coupling_size_MHz": 120, "highest_NQR_line_MHz": 61.0}, "Zn1": {"Vzz_1e21_V_per_m2": -3.75, "asymmetry": 0.44, "isotope": "67Zn", "quadrupole_coupling_size_MHz": 11.1, "highest_NQR_line_MHz": 3.2}, "Zn2": {"Vzz_1e21_V_per_m2": -3.2, "asymmetry": 0.49, "isotope": "67Zn", "quadrupole_coupling_size_MHz": 9.43, "highest_NQR_line_MHz": 2.71}}}, "ground_state": {"method": "r²SCAN", "program": "dft", "energy_above_hull_meV_per_atom": 23, "magnetic_order": "none"}, "notes_on_the_results": {"notes": ["By Löwdin's projections in the DFT code, Au1's d orbitals hold 9.74 electrons, and dxy + dx²−y² − (dxz + dyz)/2 − dz² is +0.06, with z along the axis of Vzz; Au2's d orbitals hold 9.77 electrons, and dxy + dx²−y² − (dxz + dyz)/2 − dz² is −0.01, with z along the axis of Vzz; Au3's d orbitals hold 9.78 electrons, and dxy + dx²−y² − (dxz + dyz)/2 − dz² is +0.01, with z along the axis of Vzz. These counts move charge from anions to cations, so they compare only between sites with like neighbours, and to about 0.03 electron. A positive imbalance makes Vzz more positive, but uneven p orbitals, which aren't counted, often outweigh it.", "The gradient at Au1, Au2 and Au3 is less sure than the known error says. Those of linear gold(I) were 11 to 38% too small, and those of square-planar gold(III) up to 1.9 mm/s off, most of all where the measured one is near zero.", "The gradient at Ir is less sure than the known error says.", "At Ir, Zn1 and Zn2, a coarser mesh of k-points may change the gradient by up to a quarter, or by 0.04 × 10²¹ V/m² where it is small."]}, "run_times": {"this_property": ["r²SCAN single point with electric field gradients (12 atoms, 1,125 k-points): 40 s on 16 vCPUs (Intel Xeon).", "r²SCAN single point with electric field gradients on a coarser k-mesh as a check (12 atoms, 540 k-points): 95 s on 4 vCPUs (Intel Xeon).", "r²SCAN single point (12 atoms, 540 k-points): 27 s on 16 vCPUs (AMD EPYC).", "Together these used 24 vCPU-minutes."]}}